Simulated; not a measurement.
{"formula": "SrO2", "space_group": "P4_2/mnm", "property": "electric field gradients and quadrupole couplings", "method": {"name": "r²SCAN", "program": "dft", "known_error": "In our tests on 74 crystals, 83 quadrupole couplings of various elements lay typically 10% from the measured ones, and within 25% four times in five, though small ones can be far off."}, "notes": ["The gradients are for atoms at rest. Vzz is the tensor's principal value of largest size. A coupling is the size of eQVzz/h, for the isotope's tabulated quadrupole moment Q (Stone, IAEA, INDC(NDS)-0833, 2021).", "The remaining notes are on the crystal's structure and ground state.", "The gap in r²SCAN is typically 20 to 30% too narrow, by our tests."], "caution": "The crystal's structure or ground state is in some doubt; see the notes after the results.", "values": {"sites": {"Sr": {"Vzz_1e21_V_per_m2": 9.19, "asymmetry": 0.61, "isotope": "87Sr", "quadrupole_coupling_size_MHz": 67.8, "highest_NQR_line_MHz": 10.9}, "O": {"Vzz_1e21_V_per_m2": 29.2, "asymmetry": 0.05, "Vzz_axis": "at right angles to c (towards a neighbouring O)", "isotope": "17O", "quadrupole_coupling_size_MHz": 18.1, "highest_NQR_line_MHz": 5.41}}}, "structure": {"cell": {"a": 4.335, "c": 4.87}, "sites": [["Sr", "2a", 0, 0, 0], ["O", "4f", 0.381, 0.381, 0]], "relaxed_in": "r²SCAN", "starting_structure": "a calculated one from the Open Quantum Materials Database"}, "ground_state": {"method": "r²SCAN", "program": "dft", "energy_above_hull_meV_per_atom": 84, "magnetic_order": "none"}, "notes_on_the_results": {"notes": ["Among the atoms of O, Vzz lies along 2 different directions.", "By Löwdin's projections, O's p orbital along the axis of Vzz holds 1.05 electrons, and the two across it 1.81 each on average. These counts move charge from anions to cations, so they compare only between sites with like neighbours, and to about 0.03 electron. In our tests such counts followed large changes of a gradient, but not always those of about 10%.", "The remaining notes are on the crystal's structure and ground state.", "The crystal lies 84 meV per atom above another structure of this formula, one from OQMD in space group C2/c.", "Another structure of this formula, a measured one (COD 1010114) in space group I4/mmm, lies 74 meV per atom below the crystal."]}, "run_times": {"this_property": ["r²SCAN single point with electric field gradients (6 atoms, 392 k-points): 4 s on 4 vCPUs (AMD EPYC).", "r²SCAN single point (6 atoms, 392 k-points): 5 s on 4 vCPUs (AMD EPYC).", "Together these used 36 vCPU-seconds."]}}